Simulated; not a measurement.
{"material": "amorphous Ge₃₅As₁₇Se₄₈", "nominal_atomic_percent": {"As": 17.0, "Ge": 35.0, "Se": 48.0}, "how_its_cells_were_made": "A learned potential (a NEP) cooled 6 melts of about 100 atoms (starting temperature 1200 K) at 0.7 K/ps, under 0.3 GPa, and another, PET-MAD, annealed them. VASP, in r²SCAN+rVV10 without spin, then relaxed each glass's atoms and volume at 0 K. The melts were cooled under a load, which was chosen to bring six trial glasses near their measured densities. So fast a quench leaves more disorder than a real glass has, and the composition may really crystallise or unmix.", "cells": 6, "density": {"method": "The volume that VASP's r²SCAN+rVV10 gave after the learned potential's quench.", "known_error": "It was about 4% under the measured density in 32 chalcogenide glasses and films.", "g_per_cm3": 4.57}, "thermal_conductivity": {"method": "Calculated by the harmonic theory of Allen and Feldman, in r²SCAN+rVV10 without spin, by our plane-wave PAW DFT code. That relaxed each cell's atoms again at its volume, to 0.003 eV/Å, and found its force constants by perturbation theory, at 300 eV and Γ. They were interpolated to 4×4×4 wavevectors, with the long-ranged forces of the Born charges. A mode's diffusivity sums its couplings to the others by the heat flux, and we gave that sum's delta function a Gaussian's standard deviation of 0.41 to 0.44 meV, which is four spacings of the lower half of the modes. The modes have Bose–Einstein statistics, and the structure is frozen at every temperature. Anharmonicity, the long free paths of sound waves, any electrons' heat and a film's interfaces are left out.", "known_error": "It usually reads low, and it failed its check on changes. For about 35 chalcogenide glasses and films at room temperature, it gave a median of about 0.75 of the measured value, and 0.6 to 1.15 for eight in ten. Most bulk selenides read about 0.7, as did Ge₂Sb₂Te₅, the best-measured film, while one laboratory's films and two Te-rich glasses mostly read high. It followed the changes among bulk Ge–Ga–Se glasses, but among like tellurides it did worse than assuming none. Other temperatures are unchecked, and many such glasses soften or crystallise below 600 K.", "numerical_tests": "In tests on about ten chalcogenide cells, another k-point moved the value at 300 K by up to 4%, and the recommended 500 eV by about 1% at most. Leaving out the Born charges' forces lowered it by 2 to 6%. VASP's force constants, with our own sum, gave 7% more in one cell. Twice the atoms moved GeSe₂'s by −1 ± 3%.", "at_300_k_w_per_m_k": 0.181, "its_standard_error_over_the_cells": 0.007, "by_cell_at_300_k_w_per_m_k": {"1": 0.199, "2": 0.174, "3": 0.171, "4": 0.165, "5": 0.205, "6": 0.173}, "thermal_diffusivity_at_300_k_mm2_per_s": 0.128, "by_temperature_w_per_m_k": {"100 K": 0.161, "150 K": 0.172, "200 K": 0.177, "250 K": 0.18, "300 K": 0.181, "400 K": 0.183, "500 K": 0.184, "600 K": 0.184}}, "minimum_thermal_conductivity": {"method": "Cahill and Pohl's formula, for comparison, with the speeds of sound from Voigt's averages of VASP's r²SCAN+rVV10 elastic constants. For those a learned potential proposed how the ions follow a strain.", "known_error": "It reads high. For about 35 chalcogenides, the value at 300 K was a median 1.3 times the measured one, and 1.1 to 2.1 for eight in ten. Such cells' Young's moduli average about 14% under the measured ones, so the speeds are probably a little low.", "longitudinal_and_transverse_speeds_km_per_s": [2.69, 1.48], "at_300_k_w_per_m_k": 0.34, "at_high_temperature_w_per_m_k": 0.34}, "thermodynamics": {"method": "Our harmonic sums over the same r²SCAN+rVV10 modes of our DFT code, at constant volume.", "known_error": "They weren't checked against measurements. They leave out anharmonicity, expansion, the glass transition and the configurational entropy.", "heat_capacity_j_per_g_k": {"100 K": 0.222, "150 K": 0.269, "200 K": 0.291, "250 K": 0.303, "300 K": 0.31, "400 K": 0.318, "500 K": 0.321, "600 K": 0.323}, "vibrational_entropy_at_300_k_j_per_k_and_mole_of_atoms": 39.3, "zero_point_energy_mev_per_atom": 27.8}, "vibrations": {"method": "Our sums over the same harmonic r²SCAN+rVV10 modes and Allen–Feldman diffusivities of our DFT code, with the cells pooled. A participation ratio is 1 where all atoms share a mode's energy equally.", "known_error": "They weren't checked against measurements. In four cells of various glasses, VASP's wavenumbers agreed within about 5 cm⁻¹ (root mean square). So small a cell describes the lowest band poorly, and overstates a localised mode's participation ratio.", "columns": ["per cent of the modes", "their mean diffusivity in mm²/s", "per cent of the conductivity at 300 K", "their mean participation ratio at Γ", "per cent of the infrared intensity at Γ, by the Born charges of every cell"], "by_wavenumber_per_cm": {"0 to 20": [1.4, 0.652, 7.3, 0.31, 0.1], "20 to 40": [6.7, 0.35, 19.3, 0.44, 1.1], "40 to 60": [9.4, 0.261, 20.2, 0.47, 1.9], "60 to 80": [10.7, 0.202, 17.8, 0.47, 3.1], "80 to 100": [10.3, 0.154, 13.0, 0.46, 4.2], "100 to 120": [8.7, 0.116, 8.2, 0.43, 5.2], "120 to 140": [5.5, 0.075, 3.3, 0.31, 4.0], "140 to 160": [3.3, 0.032, 0.8, 0.16, 4.8], "160 to 180": [4.0, 0.034, 1.1, 0.15, 6.2], "180 to 200": [6.4, 0.034, 1.7, 0.18, 10.6], "200 to 220": [5.2, 0.022, 0.9, 0.13, 8.0], "220 to 240": [6.2, 0.031, 1.4, 0.15, 14.8], "240 to 260": [8.5, 0.037, 2.3, 0.18, 16.4], "260 to 280": [6.5, 0.036, 1.6, 0.17, 9.8], "280 to 300": [5.0, 0.024, 0.9, 0.12, 6.2], "300 to 320": [2.0, 0.01, 0.1, 0.06, 3.3], "320 to 340": [0.2, 0.002, 0.0, 0.04, 0.2]}}, "dielectric_response": {"method": "Perturbation theory in r²SCAN+rVV10 by our DFT code, on one shifted k-point, with the ions' part from the harmonic modes at Γ. One soft mode can dominate that part in a cell, so these are medians over every cell.", "known_error": "These weren't checked against measurements, and defect levels in a quenched cell's gap can inflate them. In 99 chalcogenide cells the electronic constant was a median 6% above that of a method in VASP, and the static one 9%. In cells 1, 2, 4, 5 and 6, the program warned that the k-points may be too few for this response.", "electronic_dielectric_constant": 9.96, "static_dielectric_constant": 15.7, "mean_born_charges_e": {"As": 0.14, "Ge": 2.15, "Se": -1.62}}, "run_times": ["r²SCAN+rVV10 relaxation, perturbation theory with a field and Allen–Feldman sums in our DFT code, 6 runs (97 to 103 atoms): 853 to 1,250 s each on 16 vCPUs (AMD EPYC)."]}